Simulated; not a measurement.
{"formula": "Cd3Te2Se", "space_group": "Cc", "property": "orbital make-up of the electronic states", "method": {"name": "r²SCAN+rVV10, with Löwdin's projections of the states", "program": "our DFT code", "known_error": "In our tests on 61 crystals, our DFT code and VASP agreed within 0.05 eV on a centre and 1 point on a share nine times in ten, but another choice of orbitals often changes a share by 10 to 60% of itself, and typically moves a centre by 0.1 eV, or by 0.3 for an early metal's d and 0.7 for a metal's p."}, "notes": ["Our DFT code projects the states on free atoms' orbitals, made orthogonal by Löwdin's method, and our own script averages over energy, so counts and shares are approximate.", "A shell's centre is the mean energy of the middle 80% of its filled states, over all its element's atoms, and its marks are the means around their 10% and 90% points. Its count includes its share of the bonds, so a formally empty shell has one too.", "In our tests against measurement (in arXiv:1505.05245 and arXiv:2007.11150), r²SCAN put the d states of Zn and Cd 1.6 to 3.2 eV too high.", "Energies are from the valence-band top, and states are counted down to −17 eV. A shell may have gaps between its marks, so its centre is a mean and needn't be a level. Weight in a distant band can pull a mark far out, and the centre too.", "The shares of the highest filled and the lowest empty state are means over any states that are degenerate with them. Those within 0.3 eV can differ, since a flatter band nearby can outweigh that state.", "These states are calculated without spin–orbit coupling, which would split Se 4p and Te 5p.", "The remaining notes are on the crystal's structure and ground state.", "Without spin–orbit coupling, a narrow gap in r²SCAN+rVV10 of a compound of Sb, Te, Hg or Tl can be too wide as well as too narrow.", "With spin–orbit coupling a gap in r²SCAN+rVV10 is usually too narrow, so it needn't be nearer the real one than the gap without."], "caution": "Some of these results are doubtful; see the notes after them.", "structure": {"cell": {"a": 7.81, "b": 13.532, "c": 7.806, "beta": 109.41}, "sites": [["Cd", "4a", 0, 0.0754, 0], ["Cd", "4a", 0.0037, 0.2406, 0.518], ["Cd", "4a", 0.0237, 0.4162, 0.0192], ["Te", "4a", 0.3832, 0.0845, 0.1371], ["Te", "4a", 0.3844, 0.2533, 0.6366], ["Se", "4a", 0.384, 0.4198, 0.138]], "relaxed_in": "r²SCAN+rVV10", "starting_structure": "a calculated one from the Alexandria database"}, "values": {"filled_shells": {"Cd 4d": {"electrons_per_atom": 10.0, "centre_eV": -8.21, "lower_mark_eV": -8.4, "upper_mark_eV": -7.8}, "Te 5s": {"electrons_per_atom": 1.9, "centre_eV": -10.69, "lower_mark_eV": -11.1, "upper_mark_eV": -7.2}, "Te 5p": {"electrons_per_atom": 5.1, "centre_eV": -1.88, "lower_mark_eV": -4.3, "upper_mark_eV": -0.6}, "Se 4p": {"electrons_per_atom": 5.2, "centre_eV": -2.35, "lower_mark_eV": -4.7, "upper_mark_eV": -0.9}}, "shares_within_0.3_eV_of_the_valence_band_top_percent": {"Te 5p": 73, "Se 4p": 20, "Cd 4d": 4, "the rest": 3}, "shares_within_0.3_eV_of_the_conduction_band_bottom_percent": {"Te 5s": 16, "Te 5p": 7, "Se 4p": 3, "the rest": 73}, "shares_of_the_highest_filled_state_percent": {"Te 5p": 74, "Se 4p": 19, "Cd 4d": 5, "the rest": 2}, "shares_of_the_lowest_empty_state_percent": {"Te 5s": 19, "the rest": 81}}, "ground_state": {"method": "r²SCAN+rVV10", "program": "our DFT code", "energy_above_hull_meV_per_atom": 7, "magnetic_order": "none"}, "notes_on_the_results": {"notes": ["At the conduction-band bottom the band is so light that few k-points lie near it, so the shares within 0.3 eV of it may be off by 10 points.", "The rest of the states lies in shells that aren't named, such as most elements' outer s, or in no orbital, as between the atoms. At the conduction-band bottom it is so large that the named shells are a poor description. Most metals' empty p shells aren't projected on, so their neighbours' counts and shares take in part of that weight."]}, "run_times": {"this_property": ["Our DFT code, r²SCAN+rVV10 single point with density of states (12 atoms, 4×4×4 k-mesh, 648-point k-mesh for the density of states): 2.9 min on 16 vCPUs (AMD EPYC)."]}}